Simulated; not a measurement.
{"series": "Ions by the loss of Br from GeFₙBr, in the gas", "what_changes": "the number of F ligands, n", "about": "These values are gathered from the members' own records, and the series may have further members that aren't given here. A pair of members is compared in the methods that have both. The methods disagree on it if two put it in opposite orders, each by more than any stated margin, and it's otherwise too close to tell if one is within that margin. Signs are counted likewise. A percentage is null where the mean size is within the margin. Agreement between methods doesn't show that they're right.", "quantities": [{"quantity": "the threshold at 0 K of dissociative attachment, with the electron on what is lost, in eV", "methods_and_checks": ["A threshold is the least energy that an electron has to bring for the parts at rest, with no barrier or resonance calculated, and a negative one means that the step gives out energy. Single points in PySCF, in a triple-zeta basis with diffuse functions (quadruple zeta for CCSD(T)), on ωB97X-D3(BJ) structures, with a shared spin–orbit shift and, unless the value is vertical, zero-point energy. A member may never have been made. Each ion has the lowest form that any start reached. Other isomers weren't searched for, and may lie lower. Thresholds of attachment aren't checked against measurements."], "members": [{"member": "e⁻ + GeBr → Ge + Br⁻", "note": "One determinant may give only part of the spin–orbit lowering of the free Ge, so thresholds that produce it may be too high.", "ωB97M-V": 0.2, "PBE0-D3(BJ)": 0.31, "r²SCAN-D4": 0.33, "B2GP-PLYP-D3(BJ)": 0.28, "CCSD(T)": 0.15}, {"member": "e⁻ + GeFBr → GeF + Br⁻", "ωB97M-V": 0.29, "PBE0-D3(BJ)": 0.37, "r²SCAN-D4": 0.38, "B2GP-PLYP-D3(BJ)": 0.37, "CCSD(T)": 0.3}, {"member": "e⁻ + GeF2Br → GeF2 + Br⁻", "ωB97M-V": -2.29, "PBE0-D3(BJ)": -2.04, "r²SCAN-D4": -1.97, "B2GP-PLYP-D3(BJ)": -2.15, "CCSD(T)": -2.25}, {"member": "e⁻ + GeF3Br → GeF3 + Br⁻", "ωB97M-V": 0.06, "PBE0-D3(BJ)": 0.1, "r²SCAN-D4": 0.04, "B2GP-PLYP-D3(BJ)": 0.16, "CCSD(T)": 0.2}], "agreement": {"margin": 0.05, "all methods": {"on_each_member's_sign": {"agree": 3, "disagree": 0, "too_close_to_tell": 1}, "on_each_pair's_order": {"agree": 4, "disagree": 0, "too_close_to_tell": 2}}, "PBE0-D3(BJ) against ωB97M-V": {"on_each_member's_sign": {"agree": 4, "disagree": 0}, "on_each_pair's_order": {"agree": 6, "disagree": 0}, "mean_difference": 0.12, "mean_absolute_difference_as_percent_of_the_mean_size": 16.9, "mean_absolute_difference_in_changes_between_members_as_percent_of_their_mean_size": 8.4}, "r²SCAN-D4 against ωB97M-V": {"on_each_member's_sign": {"agree": 3, "disagree": 0, "too_close_to_tell": 1}, "on_each_pair's_order": {"agree": 5, "disagree": 0, "too_close_to_tell": 1}, "mean_difference": 0.13, "mean_absolute_difference_as_percent_of_the_mean_size": 19.7, "mean_absolute_difference_in_changes_between_members_as_percent_of_their_mean_size": 13.5}, "B2GP-PLYP-D3(BJ) against ωB97M-V": {"on_each_member's_sign": {"agree": 4, "disagree": 0}, "on_each_pair's_order": {"agree": 6, "disagree": 0}, "mean_difference": 0.1, "mean_absolute_difference_as_percent_of_the_mean_size": 14.1, "mean_absolute_difference_in_changes_between_members_as_percent_of_their_mean_size": 2.5}, "CCSD(T) against ωB97M-V": {"on_each_member's_sign": {"agree": 4, "disagree": 0}, "on_each_pair's_order": {"agree": 5, "disagree": 0, "too_close_to_tell": 1}, "mean_difference": 0.035, "mean_absolute_difference_as_percent_of_the_mean_size": 8.5, "mean_absolute_difference_in_changes_between_members_as_percent_of_their_mean_size": 7.6}}}, {"quantity": "the threshold at 0 K of dissociative ionisation, in eV", "methods_and_checks": ["A threshold is the least energy that an electron has to bring for the parts at rest, with no barrier or resonance calculated, and a negative one means that the step gives out energy. Single points in PySCF, in a triple-zeta basis with diffuse functions (quadruple zeta for CCSD(T)), on ωB97X-D3(BJ) structures, with a shared spin–orbit shift and, unless the value is vertical, zero-point energy. A member may never have been made. Each ion has the lowest form that any start reached. Other isomers weren't searched for, and may lie lower. The check that follows covers only the members that are marked as within it. On 16 measured thresholds of dissociative ionisation (of halomethanes, three hydrides and three carbonyls), ωB97M-V is off by a mean of 0.25 eV (2.1%), which passes the limit of 3% that was set beforehand, as do its trends."], "members": [{"member": "e⁻ + GeBr → Ge⁺ + Br + 2 e⁻", "ωB97M-V": 11.08, "PBE0-D3(BJ)": 11.4, "r²SCAN-D4": 11.61, "B2GP-PLYP-D3(BJ)": 11.23, "CCSD(T)": 11.21}, {"member": "e⁻ + GeFBr → GeF⁺ + Br + 2 e⁻", "ωB97M-V": 10.95, "PBE0-D3(BJ)": 11.2, "r²SCAN-D4": 11.34, "B2GP-PLYP-D3(BJ)": 11.07, "CCSD(T)": 11.05}, {"member": "e⁻ + GeF2Br → GeF2⁺ + Br + 2 e⁻", "ωB97M-V": 12.48, "PBE0-D3(BJ)": 12.65, "r²SCAN-D4": 12.72, "B2GP-PLYP-D3(BJ)": 12.59, "CCSD(T)": 12.6}, {"member": "e⁻ + GeF3Br → GeF3⁺ + Br + 2 e⁻", "ωB97M-V": 13.41, "PBE0-D3(BJ)": 13.51, "r²SCAN-D4": 13.57, "B2GP-PLYP-D3(BJ)": 13.48, "CCSD(T)": 13.49}], "agreement": {"margin": 0.05, "all methods": {"on_each_member's_sign": {"agree": 4, "disagree": 0}, "on_each_pair's_order": {"agree": 6, "disagree": 0}}, "PBE0-D3(BJ) against ωB97M-V": {"on_each_member's_sign": {"agree": 4, "disagree": 0}, "on_each_pair's_order": {"agree": 6, "disagree": 0}, "mean_difference": 0.21, "mean_absolute_difference_as_percent_of_the_mean_size": 1.8, "mean_absolute_difference_in_changes_between_members_as_percent_of_their_mean_size": 8.4}, "r²SCAN-D4 against ωB97M-V": {"on_each_member's_sign": {"agree": 4, "disagree": 0}, "on_each_pair's_order": {"agree": 6, "disagree": 0}, "mean_difference": 0.33, "mean_absolute_difference_as_percent_of_the_mean_size": 2.8, "mean_absolute_difference_in_changes_between_members_as_percent_of_their_mean_size": 14.4}, "B2GP-PLYP-D3(BJ) against ωB97M-V": {"on_each_member's_sign": {"agree": 4, "disagree": 0}, "on_each_pair's_order": {"agree": 6, "disagree": 0}, "mean_difference": 0.113, "mean_absolute_difference_as_percent_of_the_mean_size": 0.9, "mean_absolute_difference_in_changes_between_members_as_percent_of_their_mean_size": 2.8}, "CCSD(T) against ωB97M-V": {"on_each_member's_sign": {"agree": 4, "disagree": 0}, "on_each_pair's_order": {"agree": 6, "disagree": 0}, "mean_difference": 0.108, "mean_absolute_difference_as_percent_of_the_mean_size": 0.9, "mean_absolute_difference_in_changes_between_members_as_percent_of_their_mean_size": 1.9}}}, {"quantity": "the threshold at 0 K of dissociative attachment, with the electron on what remains, in eV", "methods_and_checks": ["A threshold is the least energy that an electron has to bring for the parts at rest, with no barrier or resonance calculated, and a negative one means that the step gives out energy. Single points in PySCF, in a triple-zeta basis with diffuse functions (quadruple zeta for CCSD(T)), on ωB97X-D3(BJ) structures, with a shared spin–orbit shift and, unless the value is vertical, zero-point energy. A member may never have been made. Each ion has the lowest form that any start reached. Other isomers weren't searched for, and may lie lower. Thresholds of attachment aren't checked against measurements."], "members": [{"member": "e⁻ + GeBr → Ge⁻ + Br", "ωB97M-V": 2.27, "PBE0-D3(BJ)": 2.26, "r²SCAN-D4": 2.22, "B2GP-PLYP-D3(BJ)": 2.35, "CCSD(T)": 2.14}, {"member": "e⁻ + GeFBr → GeF⁻ + Br", "ωB97M-V": 2.62, "PBE0-D3(BJ)": 2.59, "r²SCAN-D4": 2.59, "B2GP-PLYP-D3(BJ)": 2.68, "CCSD(T)": 2.59}, {"member": "e⁻ + GeF2Br → GeF2⁻ + Br", "ωB97M-V": 0.23, "PBE0-D3(BJ)": 0.4, "r²SCAN-D4": 0.49, "B2GP-PLYP-D3(BJ)": 0.36, "CCSD(T)": 0.3}, {"member": "e⁻ + GeF3Br → GeF3⁻ + Br", "ωB97M-V": -0.53, "PBE0-D3(BJ)": -0.3, "r²SCAN-D4": -0.24, "B2GP-PLYP-D3(BJ)": -0.34, "CCSD(T)": -0.31}], "agreement": {"margin": 0.05, "all methods": {"on_each_member's_sign": {"agree": 4, "disagree": 0}, "on_each_pair's_order": {"agree": 6, "disagree": 0}}, "PBE0-D3(BJ) against ωB97M-V": {"on_each_member's_sign": {"agree": 4, "disagree": 0}, "on_each_pair's_order": {"agree": 6, "disagree": 0}, "mean_difference": 0.09, "mean_absolute_difference_as_percent_of_the_mean_size": 7.8, "mean_absolute_difference_in_changes_between_members_as_percent_of_their_mean_size": 8.4}, "r²SCAN-D4 against ωB97M-V": {"on_each_member's_sign": {"agree": 4, "disagree": 0}, "on_each_pair's_order": {"agree": 6, "disagree": 0}, "mean_difference": 0.117, "mean_absolute_difference_as_percent_of_the_mean_size": 11.2, "mean_absolute_difference_in_changes_between_members_as_percent_of_their_mean_size": 11.4}, "B2GP-PLYP-D3(BJ) against ωB97M-V": {"on_each_member's_sign": {"agree": 4, "disagree": 0}, "on_each_pair's_order": {"agree": 6, "disagree": 0}, "mean_difference": 0.115, "mean_absolute_difference_as_percent_of_the_mean_size": 8.1, "mean_absolute_difference_in_changes_between_members_as_percent_of_their_mean_size": 3.8}, "CCSD(T) against ωB97M-V": {"on_each_member's_sign": {"agree": 4, "disagree": 0}, "on_each_pair's_order": {"agree": 6, "disagree": 0}, "mean_difference": 0.0325, "mean_absolute_difference_as_percent_of_the_mean_size": 8.0, "mean_absolute_difference_in_changes_between_members_as_percent_of_their_mean_size": 10.0}}}]}